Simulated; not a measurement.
{"formula": "Ti5NbMn4", "space_group": "P4/mmm", "property": "Bader charges", "method": {"name": "r²SCAN, with Bader's analysis of the density", "program": "our DFT code", "known_error": "In our tests on over 100 crystals, our DFT code's and VASP's mean charges of an element differed by 0.01 e in the median, and by about 0.3 e at most, in perchlorates, where our DFT code's match a calculation with all the electrons."}, "notes": ["Sites are numbered by element in the order of the structure's list, and are given only where an element's atoms differ by 0.05 e or more.", "A Bader charge is not an oxidation state: in a salt it's usually smaller, and in an alloy it also counts how the atoms share the space.", "Our own script averages the atoms' charges, and gives any maximum of the density on a bond between two like atoms of a non-metal or metalloid to those atoms.", "Electrons between the atoms, as in an electride, count as an atom's unless the density has a maximum there.", "The remaining notes are on the crystal's structure and ground state.", "r²SCAN can give a metal moments that are too large, or that the real one lacks, and can choose the wrong order."], "caution": "The crystal's structure or ground state is in some doubt; see the notes after the results.", "values": {"mean_charges_e": {"Ti": 1.07, "Nb": -0.6, "Mn": -1.19}, "charges_of_unlike_sites_e": {"Ti1": 1.08, "Ti2": 1.13, "Ti3": 1.01, "Mn1": -1.07, "Mn2": -1.3}, "mean_basin_volumes_Å3": {"Ti": 10.7, "Nb": 21.9, "Mn": 17.2}}, "structure": {"cell": {"a": 3.005, "c": 15.97}, "sites": [["Ti", "1a", 0, 0, 0], ["Ti", "2g", 0, 0, 0.1932], ["Ti", "2g", 0, 0, 0.3748], ["Nb", "1d", 0.5, 0.5, 0.5], ["Mn", "2h", 0.5, 0.5, 0.0949], ["Mn", "2h", 0.5, 0.5, 0.2857]], "relaxed_in": "r²SCAN", "starting_structure": "a calculated one from the Alexandria database"}, "ground_state": {"method": "r²SCAN", "program": "our DFT code", "energy_above_hull_meV_per_atom": 19, "magnetic_order": "antiferromagnetic", "kind_of_order_is_decided_in_this_method": false}, "notes_on_the_results": {"notes": ["The remaining notes are on the crystal's structure and ground state.", "The magnetic order is undecided, since the lowest states are too close to rank with confidence."]}, "run_times": {"this_property": ["Our DFT code, r²SCAN single point with Bader charges (20 atoms, 288 k-points, spin-polarised): 52 s on 16 vCPUs (AMD EPYC)."]}}